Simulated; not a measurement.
{"formula": "Sr4RhTaO8", "space_group": "Cmmm", "property": "surface energy and band edges", "of": {"face": "(0 1 0)", "termination": "2 O, with 2 Sr at 0.20 Å beneath it as cut"}, "method": {"name": "r²SCAN on a slab, with HSE06 for the band edges that are marked so", "program": "dft", "known_error": "In our tests on ten faces, ionisation energies were on average 0.4 eV off in HSE06 and 0.8 in r²SCAN, and up to 1.1 and 1.7 too low (MgO), and seven faces' affinities 0.3 and 0.4 eV off on average, and up to 0.9 and 1.2; the surface energy is untested."}, "notes": ["The cut breaks 12.9 Sr–O (2.39 to 2.47 Å) bonds per nm², for the two new faces together.", "The slab is bare and stoichiometric. A learned potential (PET-OMat) chose its cut and starting positions, from which r²SCAN relaxed it, with its middle held. A reconstruction may have been missed.", "The values leave out spin–orbit coupling.", "The remaining notes are on the crystal's structure and ground state.", "In our tests on compounds of Rh, Ir, Pd, Pt or Au with oxygen or a halogen, the gap in r²SCAN was typically 30 to 50% narrower than HSE06's, which may itself be too wide."], "structure": {"cell": {"a": 5.574, "b": 12.697, "c": 5.568}, "sites": [["Sr", "4i", 0, 0.3524, 0], ["Sr", "4j", 0, 0.1453, 0.5], ["Rh", "2a", 0, 0, 0], ["Ta", "2c", 0.5, 0, 0.5], ["O", "4i", 0, 0.1642, 0], ["O", "4j", 0, 0.34, 0.5], ["O", "8o", 0.2529, 0, 0.2539]], "relaxed_in": "r²SCAN", "starting_structure": "a guess, made by putting other elements into another crystal's structure, and relaxing or resizing it with learned potentials", "slab": {"atoms": 42, "thickness_A": 19.0, "surface_cell": {"a": 5.57, "b": 5.57, "gamma": 90.0}}}, "values": {"surface_energy_J_per_m2": 0.83, "ionisation_energy_eV": 2.91, "electron_affinity_eV": 0.97, "ionisation_energy_hse06_eV": 3.82, "electron_affinity_hse06_eV": 0.31, "gap_at_face_eV": 1.93, "tensile_surface_stress_averaged_over_directions_N_per_m": 1.7, "outer_atoms_move_out_from_slab_middle_A": {"O": 0.0}}, "ground_state": {"method": "r²SCAN", "program": "dft", "energy_above_hull_meV_per_atom": 0, "magnetic_order": "none"}, "run_times": {"this_property": ["The learned potential PET-OMat, first guess at the structure, which DFT may not use (14 atoms): 8 s on 4 vCPUs (Intel Xeon).", "The learned potential PET-OMat, screening and relaxations of candidate slabs, 3 runs (at most 128 atoms): from 1.9 min (1 face) to 9.8 min (14 faces) on 16 vCPUs, summing to 15 min.", "r²SCAN relaxation in a fixed cell, 8 runs (cell with vacuum): from 15 s (28 atoms, 9 k-points, 4 steps) to 10 min (140 atoms, 20 k-points, 8 steps) on 16 vCPUs (Intel Xeon), summing to 31 min.", "r²SCAN single point, 4 runs: from 20 s (14 atoms, 4×4×4 k-mesh) to 2.1 min (42 atoms, 16 k-points, cell with vacuum) on 4 vCPUs (Intel Xeon), summing to 3.9 min.", "r²SCAN single point, 8 runs: from 31 s (84 atoms, 6 k-points, cell with vacuum) to 13 min (140 atoms, 35 k-points, cell with vacuum) on 16 vCPUs (Intel Xeon), summing to 29 min.", "r²SCAN single point with band energies, 3 runs (cell with vacuum): from 73 s (42 atoms, 16 k-points, bands at 28 k-points) to 12 min (140 atoms, 35 k-points, bands at 17 k-points) on 16 vCPUs (Intel Xeon), summing to 20 min.", "r²SCAN single point with band energies, 2 runs (14 atoms, bands at 1 k-point): 13 s (36 k-points) and 17 s (48 k-points) on 4 vCPUs (Intel Xeon).", "HSE06 single point with band energies (14 atoms, 48 k-points, bands at 3 k-points): 32 s on 16 vCPUs (Intel Xeon).", "HSE06 single point, 3 runs (cell with vacuum): from 41 s (28 atoms, 9 k-points) to 18 min (84 atoms, 6 k-points) on 16 vCPUs (Intel Xeon), summing to 29 min.", "Together these used 33 vCPU-hours.", "These runs were for 3 cuts of its faces together."]}}